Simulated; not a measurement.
{"formula": "Rb3NaBe2H8", "space_group": "P-3m1", "property": "Bader charges", "method": {"name": "r²SCAN, with Bader's analysis of the density", "program": "our DFT code", "known_error": "In our tests on over 100 crystals, our DFT code's and VASP's mean charges of an element differed by 0.01 e in the median, and by about 0.3 e at most, in perchlorates, where our DFT code's match a calculation with all the electrons."}, "notes": ["A Bader charge is not an oxidation state: in a salt it's usually smaller, and in an alloy it also counts how the atoms share the space.", "Our own script averages the atoms' charges, and gives any maximum of the density on a bond between two like atoms of a non-metal or metalloid to those atoms.", "The remaining notes are on the crystal's structure and ground state.", "The gap in r²SCAN is typically 20 to 30% too narrow, by our tests."], "values": {"mean_charges_e": {"Rb": 0.81, "Na": 0.84, "Be": 1.62, "H": -0.81}, "mean_basin_volumes_Å3": {"Rb": 27.6, "Na": 9.8, "Be": 2.2, "H": 14.4}}, "structure": {"cell": {"a": 5.675, "c": 7.598}, "sites": [["Rb", "1a", 0, 0, 0], ["Rb", "2d", "1/3", "2/3", 0.3023], ["Na", "1b", 0, 0, 0.5], ["Be", "2d", "1/3", "2/3", 0.7412], ["H", "2d", "1/3", "2/3", 0.9304], ["H", "6i", 0.1934, 0.8066, 0.6734]], "relaxed_in": "r²SCAN", "starting_structure": "a calculated one, made by putting other elements into a structure from the Materials Project or the Crystallography Open Database and relaxing it with the learned potential PET-OMat"}, "ground_state": {"method": "r²SCAN", "program": "our DFT code", "energy_above_hull_meV_per_atom": 11, "magnetic_order": "none"}, "run_times": {"this_property": ["Our DFT code, r²SCAN single point with Bader charges (14 atoms, 240 k-points): 19 s on 4 vCPUs (Intel Xeon)."]}}